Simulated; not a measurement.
{"formula": "Sr3LaRhO6", "space_group": "R-3c", "property": "refractive index and optical absorption", "method": {"name": "r²SCAN by independent particles, moved to HSE06's gap, without excitons, local fields, phonons or spin–orbit coupling", "program": "dft", "known_error": "In our tests on 54 crystals with direct gaps over 1.2 eV, it missed the refractive index measured below the gap by 3% on average, while Abbe numbers were about a quarter too high, and absorption near the edge was often only half the measured."}, "notes": ["r²SCAN misplaces the f levels of La, so the transitions from or to them are unreliable.", "If this gap lies between the filled and the empty d levels of Rh, excitations within that shell can absorb light far below it.", "The onsets share the error of HSE06's gap. In our tests on 13 compounds of Ru, Rh or Os without moments, to which it gave under 2.3 eV, HSE06's gap was always wider than the measured one, by 0.35 eV on average.", "Coordinates of k are in the reciprocal axes of the conventional cell.", "The remaining notes are on the crystal's structure and ground state.", "In our tests on compounds of Rh, Ir, Pd, Pt or Au with oxygen or a halogen, the gap in r²SCAN was typically 30 to 50% narrower than HSE06's, which may itself be too wide."], "structure": {"cell": {"a": 9.831, "c": 11.695}, "sites": [["Sr", "18e", 0.3714, 0, 0.25], ["La", "6a", 0, 0, 0.25], ["Rh", "6b", 0, 0, 0], ["O", "36f", 0.0263, 0.1853, 0.395]], "relaxed_in": "r²SCAN", "starting_structure": "a guess, made by putting other elements into another crystal's structure, and relaxing or resizing it with learned potentials"}, "values": {"refractive_index_at_long_wavelengths": 2.06, "electronic_permittivity": 4.24, "refractive_index_at_589_nm": 2.11, "refractive_index_at_589_nm_by_polarisation": {"across c": 2.08, "along c": 2.18}, "birefringence_at_long_wavelengths": 0.095, "birefringence_at_589_nm": 0.103, "abbe_number": 28, "onset_of_direct_absorption_at_1_per_μm_eV": 3.87, "onset_above_band_gap_eV": 0.13, "onset_of_direct_absorption_at_10_per_μm_eV": 4.17, "direct_absorption_at_589_nm_per_μm": 0, "efficiency_of_an_ideal_solar_cell_0.5_μm_thick_by_direct_absorption_percent": 0.1}, "ground_state": {"method": "r²SCAN", "program": "dft", "energy_above_hull_meV_per_atom": 0, "magnetic_order": "none"}, "notes_on_the_results": {"notes": ["Every transition is moved up by 1.46 eV, which makes the least direct gap 3.81 eV, as in HSE06. The band gap in HSE06 is 3.75 eV, and without phonons nothing is absorbed between the two.", "The transition across r²SCAN's least direct gap, at the zone-boundary point k = (0.5, 0.5, 0), is forbidden or nearly so: its Kane energy 2|p|²/m is under 0.01 eV. The first transition at that point whose mean Kane energy is 1 eV or more lies 2.27 eV higher.", "Some polarisation reaches 1 per μm at 3.86 eV, and at 3.96 eV all of them do, a spread of 0.10 eV. By axis, it is first reached at 3.86 eV across c and 3.96 eV along c.", "Up to 11 eV, the mean ε₂, smoothed, has peaks of 0.93 at 4.2 eV, 5.0 at 6.0 eV and 6.1 at 7.1 eV."]}, "run_times": {"this_property": ["HSE06 single point with band energies (22 atoms, 32 k-points, bands at 1 k-point): 45 s on 16 vCPUs (AMD EPYC).", "r²SCAN single point with independent-particle optics, 2 runs (22 atoms, 54 k-points): 29 s (1 k-point for the optics, 96 empty bands) and 16 min (133 empty bands) on 4 vCPUs (AMD EPYC).", "Together these used 76 vCPU-minutes."]}}